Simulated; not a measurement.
{"formula": "FePt2", "space_group": "I4_1/amd", "property": "relaxed structure and formation energy", "method": {"name": "r²SCAN", "program": "our DFT code", "known_error": "On magnetic metals in our tests, it missed measured formation enthalpies by 0.08 eV per atom and volumes by 2% on average. Its competing phases and elements may have used any of our builds. Put on one zero, their energies agreed within 0.13 meV per atom in nine of ten, but about one magnetic run in fifty ended in another state."}, "notes": ["A learned potential took the relaxation's first steps, and DFT finished it. No distortion of lower symmetry was looked for, except any that an order of spins or orbitals brings, so the crystal may be unstable against one.", "The values with spin–orbit coupling rest on a further run, with no atom moved and the spins started along c. All the others leave it out. In our tests on six compounds, our DFT code and VASP differed by 0.01 eV per atom on average in the coupling's effect on the formation energy.", "The hull is built from a list of measured and predicted phases of these elements, in the same method. Most of those were relaxed by a learned potential and then loosely by DFT, which in a few left the potential's cell as it was.", "In our tests the cohesive energies of 22 transition metals missed by 0.4 eV per atom on average, and a compound carries its elements' errors in proportion.", "The states at the Fermi level are averaged over about 0.1 eV.", "A label such as Pt1 counts that element's sites, in the structure's order.", "The formation energy is relative to ferromagnetic bcc Fe and fcc Pt.", "r²SCAN puts the magnetic metals Cr, Fe and Co too low in energy beside many of their compounds, so one that has been made can seem unstable, most of all where that element is among its competing phases. In our tests, the formation energies of CoSb, Co₂P, Zr₂Co, HfCo₂, FeGe, FeSi and Cr₃Si lay about 0.1 to 0.2 eV per atom above measured ones, but those of Pt's alloys with Cr or Fe (CrPt₃, FePt, FePt₃ and Fe₃Pt) lay about as far below.", "r²SCAN can give a metal moments that are too large, or that the real one lacks, and can choose the wrong order."], "structure": {"origin_choice": 2, "cell": {"a": 3.859, "c": 23.273}, "sites": [["Fe", "8e", 0, 0.25, 0.2908], ["Pt", "8e", 0, 0.25, 0.1238], ["Pt", "8e", 0, 0.25, 0.7903]], "relaxed_in": "r²SCAN", "before_relaxation": {"source": "a calculated one from the Alexandria database", "space_group": "I4_1/amd", "origin_choice": 2, "cell": {"a": 3.89, "c": 23.261}, "sites": [["Fe", "8e", 0, 0.25, 0.2904], ["Pt", "8e", 0, 0.25, 0.1237], ["Pt", "8e", 0, 0.25, 0.7901]]}}, "values": {"formation_energy_eV_per_atom": -0.308, "energy_above_hull_meV_per_atom": 4, "cohesive_energy_eV_per_atom": 5.65, "band_gap_eV": 0.0, "states_at_fermi_level_per_eV_per_atom": 0.65, "unenhanced_sommerfeld_coefficient_mJ_per_K2_per_mol_of_atoms": 1.53, "density_g_per_cm3": 17.09, "volume_Å3_per_atom": 14.44, "magnetic_order": "ferromagnetic", "kind_of_order_is_decided_in_this_method": true, "net_moment_μB_per_formula_unit": 4.02, "formation_energy_with_spin_orbit_eV_per_atom": -0.289, "band_gap_with_spin_orbit_eV": 0.0, "states_at_fermi_level_with_spin_orbit_per_eV_per_atom": 0.66, "dimensions_of_bonding": 3, "is_polar": false, "nearest_neighbours_Å": {"Pt–Pt": 2.69, "Fe–Pt": 2.7}, "neighbours": {"Fe": "10 Pt (2 at 2.70, 6 at 2.73 and 2 at 2.77 Å) and 2 Fe at 2.71 Å [cuboctahedron]", "Pt1": "8 Pt (4 at 2.73, 2 at 2.74 and 2 at 2.78 Å) and 4 Fe (2 at 2.73 and 2 at 2.77 Å) [cuboctahedron]", "Pt2": "6 Pt (2 at 2.69, 2 at 2.74 and 2 at 2.78 Å) and 6 Fe (2 at 2.70 and 4 at 2.73 Å) [cuboctahedron]"}, "lowest_mixture_of_other_formulas": [{"formula": "FePt3", "space_group": "Pm-3m", "share_of_atoms": 0.667, "formation_energy_eV_per_atom": -0.297, "structure_is_from": "the Materials Project"}, {"formula": "FePt", "space_group": "P4/mmm", "share_of_atoms": 0.333, "formation_energy_eV_per_atom": -0.341, "structure_is_from": "the Materials Project"}], "energy_above_that_mixture_meV_per_atom": 4}, "notes_on_the_results": {"notes": ["Another structure of this formula, one from Alexandria in space group I4/mmm, is level with the crystal, and has nearly the same volume."]}, "run_times": {"relaxation_and_ground_state": ["The learned potential PET-OMat, first guess at the structure, which DFT may not use (12 atoms): 8 s on 4 vCPUs (Intel Xeon).", "Our DFT code, r²SCAN single point, 10 runs (12 atoms): from 10 s (49 k-points, spin-polarised) to 31 s (243 k-points, spin-polarised, light settings) on 4 vCPUs (AMD EPYC), summing to 3.2 min.", "Our DFT code, r²SCAN single point, 9 runs (spin-polarised): from 17 s (24 atoms, 100 k-points, light settings) to 50 s (48 atoms, 64 k-points, light settings) on 16 vCPUs (AMD EPYC), summing to 4.1 min.", "Our DFT code, r²SCAN relaxation, 5 runs (spin-polarised): from 15 s (12 atoms, 256 k-points, 5 steps) to 67 s (24 atoms, 144 k-points, 6 steps) on 16 vCPUs (AMD EPYC), summing to 3.0 min.", "Our DFT code, r²SCAN single point with band energies (12 atoms, 675 k-points, bands at 119 k-points, spin-polarised): 26 s on 16 vCPUs (AMD EPYC).", "Our DFT code, r²SCAN single point with density of states (12 atoms, 144 k-points, 1,152-point k-mesh for the density of states, spin-polarised): 18 s on 16 vCPUs (AMD EPYC).", "Our DFT code, r²SCAN+SOC single point with density of states (12 atoms, 144 k-points, 1,152-point k-mesh for the density of states): 45 s on 16 vCPUs (AMD EPYC).", "Together these used 2.5 vCPU-hours."]}}